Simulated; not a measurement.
{"formula": "GaAl3P4", "space_group": "P-43m", "property": "a dopant's or impurity's charge states, levels and formation energy", "of": {"defect": "Cd on Al's site"}, "series": ["Guests on Al's site in GaAl3P4 (P-43m)", "Cd on Al's site in different crystals"], "results": {"r²SCAN": {"method": {"name": "r²SCAN supercell at one k-point, searched from several starting structures in PBEsol, corrected for its size, and set against HSE06's band edges", "program": "VASP 6.6.1 for the supercells and the alignment of the band edges, and our DFT code for the host's permittivities, gap in HSE06 and competing phases, with our own scripts for the search, the relaxations and the size correction", "known_error": "As it's run here, 23 levels of single acceptors were 0.20 eV from measured ones on average, or 48% of their mean depth, and mostly too deep. It gave no value for 1 more, which may be the harder ones. The tests of the method as it's run here weren't blind: the calculation, and our rules for which values count, were refined after results on those cases had been seen, though nothing was fitted to them. With earlier builds and no larger supercell, a blind test missed our pass mark on 15 acceptors, whose depths were 0.20 eV from measured ones on average (75% of the mean depth), and mostly too large. Formation energies were checked only for 8 interstitial 3d metals in Si, and were 0.43 eV (16%) from measured ones on average, and mostly too low.", "formation_energies": "They are VASP's, all lowered by 0.02 eV, which is our DFT code's difference from it on single points at a charge of −1, each with its own elements. That is because VASP's PAW files here are lighter."}, "values": {"host_band_gap_in_HSE06_eV": 2.31, "stable_charges": [0, -1], "transition_levels": [{"charges": "0/-1", "above_valence_band_eV": 0.32, "below_conduction_band_eV": 1.99}], "formation_energy_with_fermi_level_at_valence_band_top_eV": {"0": 1.41, "-1": 1.73}, "formation_energy_with_fermi_level_in_mid_gap_eV": 0.58, "growth_for_these_energies": {"favours_the_defect": "most", "chemical_potentials_from_elements_at_0_K_eV": {"Cd": -0.07, "Al": -1.23}, "in_equilibrium_with": ["solid Cd₃P₂ from the Materials Project", "solid CdP₂ from the Materials Project", "solid AlP from the Materials Project"]}, "unpaired_electrons": {"0": 1, "-1": 0}}, "bader_charges": {"method": "Bader's partition of r²SCAN's density in our DFT code, on VASP's structures and spins, in units of e. They are usually much smaller than formal charges.", "by_the_cell's_charge": {"0": {"guest": 0.6, "atom_that_it_replaces": 2.21, "nearest_neighbours": [{"element": "P", "count": 4, "mean_charge": -1.53, "in_the_perfect_crystal": -1.89}]}, "−1": {"guest": 0.59, "atom_that_it_replaces": 2.21, "nearest_neighbours": [{"element": "P", "count": 4, "mean_charge": -1.63, "in_the_perfect_crystal": -1.89}]}}}, "second_code": {"method": "Our DFT code repeated the stable states in r²SCAN as single points on VASP's structures and spins, with its own PAW files and its own energies of the elements. It then searched each for a lower electronic state, with the spin free and the atoms held. The structures, the band edges, any change in a larger supercell and any hydrogen-like estimate are taken from the first calculation, so those aren't checked.", "levels_above_valence_band": {"(0/−1)": {"VASP_eV": 0.32, "dft_eV": 0.31, "difference_as_percent_of_the_gap": -0.4}}, "formation_energy_from_the_elements_in_mid_gap": {"VASP_eV": 1.75, "dft_eV": 1.73, "difference_as_percent": -1.3}, "search_by_charge": {"0": "It found no state more than 0.05 eV lower.", "−1": "It found no state more than 0.05 eV lower."}}, "g0w0": {"method": "Our DFT code ran G₀W₀ from r²SCAN, without spin–orbit coupling, on the host's own cell, with a k-mesh of 3×3×3, and on the defect's closed shells, with the supercell's 48 sites and one k-point. A closed shell's quasiparticle gives the level with the atoms held, and our own code corrects that for the cell's size, taking its charge as a point. VASP's energy of the relaxation that follows is added where an electron leaves, and subtracted where one arrives. A level that takes several electrons at once is the mean of its steps. These levels weren't converged in the cell's size or checked against measurements, and a d or f level can depend strongly on the functional from which G₀W₀ starts.", "host's_gap_eV": 2.62, "levels": {"(0/−1)": {"r²SCAN's_level_as_percent_of_HSE06's_gap": 14, "G₀W₀'s_level_above_its_valence_band_eV": 0.28, "as_percent_of_its_gap": 11, "steps": [{"from_charge": -1, "to_charge": 0, "G₀W₀'s_level_with_the_atoms_held_eV": 0.2, "r²SCAN's_relaxation_energy_eV": 0.08}]}}}}, "HSE06": {"method": {"name": "HSE06 supercell at one k-point, with the atoms relaxed from where r²SCAN left them after a search in PBEsol, and corrected for its size", "program": "Our DFT code, after the semilocal runs in VASP 6.6.1, with our own scripts for the search, the relaxations and the size correction", "known_error": "As it's run here, 22 levels of single acceptors were 0.12 eV from measured ones on average, or 29% of their mean depth. It gave no value for 2 more, which may be the harder ones. The tests of the method as it's run here weren't blind: the calculation, and our rules for which values count, were refined after results on those cases had been seen, though nothing was fitted to them."}, "values": {"host_band_gap_eV": 2.31, "stable_charges": [0, -1], "transition_levels": [{"charges": "0/-1", "above_valence_band_eV": 0.2, "below_conduction_band_eV": 2.1}], "capture_of_a_carrier": {"charge_before": 0, "captures": "electron", "zero_phonon_line_eV": 2.1, "relaxation_energy_eV": 0.23, "mean_phonon_energy_meV": 35, "huang_rhys_factor": 6.5, "classical_barrier_to_nonradiative_capture_eV": 3.88, "emission_peak_if_radiative_eV": 1.87, "emission_width_at_300_K_eV": 0.27}}}, "DD-RSH-CAM": {"method": {"name": "DD-RSH-CAM supercell at one k-point, with the atoms relaxed from where r²SCAN left them after a search in PBEsol, and corrected for its size", "program": "Our DFT code, after the semilocal runs in VASP 6.6.1, with our own scripts for the search, the relaxations and the size correction", "known_error": "As it's run here, 20 levels of single acceptors were 0.53 eV from measured ones on average, or 122% of their mean depth, and mostly too deep. We count that as a miss. It gave no value for 4 more, which may be the harder ones. The tests of the method as it's run here weren't blind: the calculation, and our rules for which values count, were refined after results on those cases had been seen, though nothing was fitted to them."}, "values": {"host_band_gap_eV": 2.46, "stable_charges": [0, -1], "transition_levels": [{"charges": "0/-1", "above_valence_band_eV": 0.33, "below_conduction_band_eV": 2.13}], "capture_of_a_carrier": {"charge_before": 0, "captures": "electron", "zero_phonon_line_eV": 2.13, "relaxation_energy_eV": 0.23, "mean_phonon_energy_meV": 34, "huang_rhys_factor": 6.7, "classical_barrier_to_nonradiative_capture_eV": 3.9, "emission_peak_if_radiative_eV": 1.9, "emission_width_at_300_K_eV": 0.28}}}}, "formation_energy_from_the_elements_in_mid_gap": {"about": "The guest comes from its element at 0 K, and any atom that it replaces returns to its own, so no compound limits their chemical potentials. The Fermi level is in the middle of HSE06's gap, and each method has its own lowest charge there. The elements have r²SCAN's structures and magnetic orders in each method, but for weak moments and moves worth under 0.05 eV, and any change that r²SCAN found in a larger supercell is added in each. Unless it's noted otherwise, the r²SCAN and rev-vdW-DF2 values are VASP's, shifted by our DFT code's difference from it on single points in r²SCAN. The HSE06 value comes from the same code and supercells as its levels, with no dispersion forces. The rev-vdW-DF2 value comes from single points in VASP on r²SCAN's structures and spins, at each charge within 0.5 eV of the lowest in r²SCAN. HSE06's and rev-vdW-DF2's formation energies haven't been checked against measurements.", "r²SCAN": {"program": "VASP, shifted towards our DFT code", "charge": -1, "energy_eV": 1.73}, "HSE06": {"program": "our DFT code", "charge": -1, "energy_eV": 1.77, "by_charge_with_fermi_level_at_valence_band_top_eV": {"0": 2.72, "−1": 2.92}}, "rev-vdW-DF2": {"program": "VASP, shifted towards our DFT code", "charge": -1, "energy_eV": 1.76}, "agreement": {"on_the_sign": "they agree", "spread_eV": 0.04, "spread_as_percent_of_the_mean_size": 2}}, "explaining_quantities": {"about": "These are for the first supercell, and the charges that came out stable, except those whose energy is only an estimate. Each functional relaxes from the last one's structure, and stops once it's predicted to gain under 8 meV more (16 in r²SCAN, after its first step), so distances may be a few hundredths of an Å off its own minimum, or still the last one's. One k-point can split bonds that should be equal, by as much as 6% for a soft centre in a narrow gap, and so a splitting of that size doesn't show a real distortion. A guest's move off its site may be false too. Orbitals are Kohn–Sham ones at the supercell's one k-point, which misses the band edges, and count from that functional's own valence-band top with no correction for the cell's charge, so they aren't transition levels. The nearest atoms needn't all be bonded.", "host_band_edges_on_r²SCAN's_structure_with_the_mean_potentials_aligned": {"r²SCAN": {"valence_band_top_eV": 0.0, "conduction_band_bottom_eV": 1.94}, "HSE06": {"valence_band_top_eV": -0.29, "conduction_band_bottom_eV": 2.02}}, "host_static_permittivity_in_r²SCAN_principal_values": [10.0, 10.0, 10.0], "r²SCAN": {"moments_and_shares": "within VASP's atomic spheres", "nearest_atoms_of_the_replaced_atom_Å": {"P": [2.37, 2.37, 2.37, 2.37]}, "by_charge": {"0": {"nearest_atoms_Å": {"P": [2.52, 2.53, 2.54, 2.55]}, "guest_off_its_site_Å": 0.02, "largest_move_of_a_host_atom_Å": 0.17, "the_cell's_moment_μB": 1, "moment_on_the_guest_μB": 0.05, "highest_filled_orbital": {"eV": -0.19, "percent_on_the_guest": 10}, "lowest_empty_orbital": {"eV": -0.07, "percent_on_the_guest": 12}}, "-1": {"nearest_atoms_Å": {"P": [2.52, 2.52, 2.52, 2.52]}, "guest_off_its_site_Å": 0.01, "largest_move_of_a_host_atom_Å": 0.15, "the_cell's_moment_μB": 0, "highest_filled_orbital": {"eV": -0.1, "percent_on_the_guest": 12}, "lowest_empty_orbital": {"eV": 2.42, "percent_on_the_guest": 2}}}}, "HSE06": {"moments_and_shares": "Hirshfeld's and Voronoi's, in our DFT code", "nearest_atoms_of_the_replaced_atom_Å": {"P": [2.37, 2.37, 2.37, 2.37]}, "by_charge": {"0": {"nearest_atoms_Å": {"P": [2.47, 2.49, 2.5, 2.68]}, "guest_off_its_site_Å": 0.1, "largest_move_of_a_host_atom_Å": 0.21, "the_cell's_moment_μB": 1, "moment_on_the_guest_μB": 0.09, "highest_filled_orbital": {"eV": -0.25, "percent_on_the_guest": 8}, "lowest_empty_orbital": {"eV": 0.4, "percent_on_the_guest": 9}}, "-1": {"nearest_atoms_Å": {"P": [2.51, 2.51, 2.51, 2.51]}, "guest_off_its_site_Å": 0.01, "largest_move_of_a_host_atom_Å": 0.14, "the_cell's_moment_μB": 0, "highest_filled_orbital": {"eV": -0.16, "percent_on_the_guest": 8}, "lowest_empty_orbital": {"eV": 2.82, "percent_on_the_guest": 1}}}}, "DD-RSH-CAM": {"moments_and_shares": "Hirshfeld's and Voronoi's, in our DFT code", "nearest_atoms_of_the_replaced_atom_Å": {"P": [2.37, 2.37, 2.37, 2.37]}, "by_charge": {"0": {"nearest_atoms_Å": {"P": [2.49, 2.5, 2.51, 2.7]}, "guest_off_its_site_Å": 0.09, "largest_move_of_a_host_atom_Å": 0.24, "the_cell's_moment_μB": 1, "moment_on_the_guest_μB": 0.09, "highest_filled_orbital": {"eV": -0.23, "percent_on_the_guest": 8}, "lowest_empty_orbital": {"eV": 0.63, "percent_on_the_guest": 9}}, "-1": {"nearest_atoms_Å": {"P": [2.52, 2.52, 2.52, 2.52]}, "guest_off_its_site_Å": 0.01, "largest_move_of_a_host_atom_Å": 0.16, "the_cell's_moment_μB": 0, "highest_filled_orbital": {"eV": -0.15, "percent_on_the_guest": 8}, "lowest_empty_orbital": {"eV": 3.0, "percent_on_the_guest": 1}}}}}, "structure": {"host": {"relaxed_in": "r²SCAN", "relaxed_by": "our DFT code", "cell": {"a": 5.473}, "sites": [["Ga", "1a", 0, 0, 0], ["Al", "3c", 0, 0.5, 0.5], ["P", "4e", 0.2502, 0.2502, 0.2502]], "starting_structure": "an ordered model of a disordered alloy, made by putting other elements into a structure from the Materials Project or the Crystallography Open Database and relaxing it with the learned potential PET-OMat"}, "defect_in_r²SCAN": {"supercell_vectors_Å": [[-5.473, -5.473, 5.473], [-5.473, 5.473, 5.473], [-5.473, 0.0, -10.945]], "the_16_nearest_atoms_from_the_guest_by_charge_Å": {"0": [["P", -1.47, 1.43, -1.46], ["P", 1.49, -1.43, -1.46], ["P", -1.46, -1.42, 1.51], ["P", 1.48, 1.42, 1.51], ["Al", -2.74, -2.73, 0.02], ["Ga", 0.01, -2.73, -2.74], ["Ga", 0.0, 2.74, -2.74], ["Al", 2.75, 2.74, 0.02], ["Al", -2.75, 2.75, 0.0], ["Al", 2.76, -2.73, 0.02], ["Ga", 0.0, 2.74, 2.77], ["Ga", 0.01, -2.74, 2.78], ["Al", -2.77, 0.01, -2.76], ["Al", 2.79, 0.0, -2.75], ["Al", -2.78, 0.0, 2.79], ["Al", 2.79, -0.01, 2.81]], "-1": [["P", 1.45, -1.46, -1.45], ["P", -1.45, -1.46, 1.45], ["P", -1.45, 1.46, -1.46], ["P", 1.46, 1.46, 1.46], ["Al", 2.74, -0.02, -2.74], ["Al", -2.74, -0.02, 2.74], ["Al", -2.74, 0.02, -2.75], ["Al", 2.74, 0.02, 2.76], ["Al", 2.75, -2.75, -0.02], ["Ga", 0.02, 2.76, 2.75], ["Al", 2.75, 2.76, 0.02], ["Al", -2.75, 2.76, -0.02], ["Al", -2.75, -2.76, 0.02], ["Ga", -0.02, 2.76, -2.75], ["Ga", 0.03, -2.76, -2.76], ["Ga", -0.03, -2.76, 2.76]]}}}, "notes": {"on all the methods": ["Charges from +3 to −1 were calculated, in a supercell of 48 atoms whose images lie 9.5 Å apart. There, at one mean-value k-point, away from Γ, VASP relaxed 41 defect structures with PBEsol, and then, with r²SCAN, the best at each charge that the defect held. A relaxation stops, often at its first step in the second functional, once it is predicted to gain under 4 meV more in the first or 8 meV in the second (16 after its first step), and that gain is counted. One that runs out of steps may have up to 50 meV left. The size correction (after Kumagai and Oba) uses a static permittivity of 10.0. Of the structures in PBEsol, 20 began from random distortions, at charges of +1, 0 and −1. Where PBEsol left other forms near the best there, the lowest few were relaxed in r²SCAN too. That stage, with its finds carried to nearby charges, lowered the first supercell's own state by 0.27 eV at 0.", "With r²SCAN, VASP also ran the states that are stable or nearly so in a larger supercell, of 96 atoms whose images lie 13.4 Å apart, but at a charge of 0, a carrier that was held in the first cell didn't stay localised there by our test, which can be too strict. So they all keep the first cell's energies, of which that state's is less sure than usual.", "Only the nearest neighbours are listed, so longer bonds may be left out.", "Every value leaves out spin–orbit coupling, which in r²SCAN narrows the host's gap by 0.02 eV (1%).", "The host was relaxed with its symmetry kept. On a coarser k-mesh that both codes took, VASP's gap with the supercell's PAW files differs from our DFT code's in HSE06 by +0.003 eV (+0.1%), and in DD-RSH-CAM by +0.009 eV (+0.4%).", "DD-RSH-CAM's share of exact exchange comes from the electronic permittivity in r²SCAN, and wasn't made self-consistent. Fitted to the screening in the random-phase approximation on r²SCAN's bands, its inverse range is 1.24 Å⁻¹.", "The search can still miss a lower structure. In 91 settled defects of a random sample, twelve further random starting structures at each charge that they held lowered the least energy at some Fermi level by over 0.1 eV in 11, in r²SCAN's first supercell. The median of those falls was 0.4 eV (17% of the gap), and the largest 1.9 eV. Counting unstable charges too, 27 of 424 states fell by over 0.1 eV. This record's values include no such further random structures.", "At a charge of 0, the stage with random starts replaced the search's earlier state, for a gain of under 0.5 eV. That earlier state didn't go on to any larger supercell or hybrid, where it could be the lower. ", "To scale any error here, 0.1 eV is 4.3% of this crystal's gap in HSE06. The tests and other runs of ours that the methods' notes cite mostly used earlier builds of the programs."], "on r²SCAN": ["Aligned by the mean electrostatic potential, HSE06's valence-band top lies 0.29 eV below r²SCAN's, and its conduction-band bottom 0.08 eV above r²SCAN's, whose gap is 1.94 eV with the supercell's settings. Unless it is said below, a deep level stays put while those edges move, so its depth changes by that edge's shift.", "No positive state was found to be stable in the gap (though the crossing (+1/0) lies only 0.25 eV inside the valence band).", "At a charge of −1, it has 4 P at 2.52 Å, where Al had 4 P at 2.37 Å. At a charge of 0, with one unpaired electron and 56% of the atoms' spin on three P and one Cd, it has 4 P at 2.52 to 2.55 Å, where Al had 4 P at 2.37 Å.", "These energies put the crystal 3 meV per atom above its competing phases of other formulas, which is within the functional's error, so it is taken as level with them, which narrows the chemical potentials' range or fixes them.", "The following capture's numbers are only for information, and aren't settled, since a carrier didn't stay localised in the larger supercell. At a charge of 0 the defect can capture an electron from the conduction-band bottom, which frees 1.99 eV. The atoms then move, by 1.2 amu^½ Å in mass-weighted distance, and give 0.13 eV to phonons, so the emission peaks at 1.85 eV. Of that relaxation, 0.05 eV is the correction for the cell's size, mostly for the ions' polarisation beyond it. The motion and its forces are only those within the cell. By the forces that set off that motion, the phonons' mean energy is 35 meV, and so the Huang–Rhys factor is 3.8. That makes the band 0.16 eV wide at half its height in the cold, and 0.21 eV at 300 K. The two states' parabolas cross 6.4 eV up, which is the classical barrier to capture without light. Any error in HSE06's gap passes into these energies.", "With the Fermi level less than 0.57 eV below the conduction-band bottom its energy is below zero, so it would form until it had pushed the Fermi level back.", "At a charge of +2 and +1, where it isn't stable, the last carriers may be the band's own, which only so small a cell holds near the defect.", "The chemical potentials rest on energies at 0 K in r²SCAN, by our DFT code, of the elements, the host and any competing phases, each relaxed within its symmetry and searched for lower magnetic states in small cells. Those phases were picked from lists of known and predicted crystals by earlier calculations and learned potentials' estimates, so one may have been missed. Unmeasured cells that seem to be only the host with a little of the guest weren't counted."], "on HSE06": ["Our DFT code then relaxed the perfect cell and four of the defect's structures in HSE06, on the same lattice. The perfect cell's atoms hardly moved. The valence-band top and the gap of 2.31 eV are HSE06's by our DFT code for the crystal's own cell, whose atoms were relaxed likewise, but on a k-mesh and with its symmetry kept. That hardly changed the gap.", "At each structure's end our DFT code searched for a lower electronic state, with the net spin free. The atoms were held in that search, so it can miss a state that is lower only once they have moved. For the states that count it found none more than 0.03 eV lower.", "As the Fermi level rises through the gap, the defect's charge goes from 0 to −1. (0/−1) lies 0.20 eV above the valence-band top and 2.10 eV below the conduction-band bottom. No positive state was found to be stable in the gap (though the crossing (+1/0) lies only 0.15 eV inside the valence band).", "Counting from the valence-band top, the study from r²SCAN's energies, in the same gap, has (0/−1) at 0.32 eV.", "At a charge of −1, it has 4 P at 2.51 Å, where Al had 4 P at 2.37 Å. At a charge of 0, with one unpaired electron and 39% of the atoms' spin on one P, it has 4 P at 2.47 to 2.68 Å, where Al had 4 P at 2.37 Å.", "The defect's own relaxation in HSE06 gained 0.01 eV at +2, 0.01 eV at +1, 0.05 eV at 0 and 0.00 eV at −1.", "At a charge of 0 the defect can capture an electron from the conduction-band bottom, which frees 2.10 eV. The atoms then move, by 1.7 amu^½ Å in mass-weighted distance, and give 0.23 eV to phonons, so the emission peaks at 1.87 eV. Of that relaxation, 0.04 eV is the correction for the cell's size, mostly for the ions' polarisation beyond it. The motion and its forces are only those within the cell. By the forces that set off that motion, the phonons' mean energy is 35 meV, and so the Huang–Rhys factor is 6.5. That makes the band 0.21 eV wide at half its height in the cold, and 0.27 eV at 300 K. The two states' parabolas cross 3.9 eV up, which is the classical barrier to capture without light. Any error in HSE06's gap passes into these energies. Stiff modes rule the phonons' mean energy, so the Huang–Rhys factor is a lower bound. This hybrid's light, as it's calculated here, wasn't checked against measurement. In r²SCAN a carrier at a charge of 0 didn't stay localised in the larger supercell. The hybrid wasn't run there, so the first cell's small size may be what holds its own, and this capture's numbers are less sure.", "The search can miss holes that are trapped on separate anions, and the hybrid was given a further start for them only where its notes say so, on one choice of atoms. So a state with several holes may lie lower than any here, by some tenths of an eV or more, which would move or add levels on the valence band's side."], "on DD-RSH-CAM": ["Our DFT code then relaxed the perfect cell and four of the defect's structures in DD-RSH-CAM, on the same lattice. The perfect cell's atoms moved by up to 0.01 Å, which gained 0.01 eV, and the defect's structures were given the same moves beforehand. The valence-band top and the gap of 2.46 eV are DD-RSH-CAM's by our DFT code for the crystal's own cell, whose atoms were relaxed likewise, but on a k-mesh and with its symmetry kept. That widened the gap by 0.01 eV. DD-RSH-CAM's share of exact exchange falls from 100% at short range to 13% at long range, which is the inverse of the crystal's electronic permittivity, and is half way between at 0.4 Å.", "At each structure's end our DFT code searched for a lower electronic state, with the net spin free. The atoms were held in that search, so it can miss a state that is lower only once they have moved. For the states that count it found none more than 0.03 eV lower.", "As the Fermi level rises through the gap, the defect's charge goes from 0 to −1. (0/−1) lies 0.33 eV above the valence-band top and 2.13 eV below the conduction-band bottom. No positive state was found to be stable in the gap (though the crossing (+1/0) lies only 0.02 eV inside the valence band).", "Counting from the valence-band top, the study from r²SCAN's energies, in HSE06's gap of 2.3 eV, has (0/−1) at 0.32 eV. That puts (0/−1) 1.99 eV below HSE06's conduction-band bottom.", "At a charge of −1, it has 4 P at 2.52 Å, where Al had 4 P at 2.37 Å. At a charge of 0, with one unpaired electron and 39% of the atoms' spin on one P, it has 4 P at 2.49 to 2.70 Å, where Al had 4 P at 2.37 Å.", "The defect's own relaxation in DD-RSH-CAM gained 0.01 eV at +2, 0.01 eV at +1, 0.06 eV at 0 and 0.00 eV at −1.", "At a charge of 0 the defect can capture an electron from the conduction-band bottom, which frees 2.13 eV. The atoms then move, by 1.6 amu^½ Å in mass-weighted distance, and give 0.23 eV to phonons, so the emission peaks at 1.90 eV. Of that relaxation, 0.04 eV is the correction for the cell's size, mostly for the ions' polarisation beyond it. The motion and its forces are only those within the cell. By the forces that set off that motion, the phonons' mean energy is 34 meV, and so the Huang–Rhys factor is 6.7. That makes the band 0.21 eV wide at half its height in the cold, and 0.28 eV at 300 K. The two states' parabolas cross 3.9 eV up, which is the classical barrier to capture without light. Any error in DD-RSH-CAM's gap passes into these energies. Stiff modes rule the phonons' mean energy, so the Huang–Rhys factor is a lower bound. This hybrid's light, as it's calculated here, wasn't checked against measurement. In r²SCAN a carrier at a charge of 0 didn't stay localised in the larger supercell. The hybrid wasn't run there, so the first cell's small size may be what holds its own, and this capture's numbers are less sure.", "The search can miss holes that are trapped on separate anions, and the hybrid was given a further start for them only where its notes say so, on one choice of atoms. So a state with several holes may lie lower than any here, by some tenths of an eV or more, which would move or add levels on the valence band's side."]}, "run_times": ["HSE06 single point, with a search for lower states, in our DFT code, 2 runs (48 atoms): 32 to 61 s each on 8 vCPUs (AMD EPYC).", "HSE06 relaxation, with a search for lower states, in our DFT code, 5 runs (48 atoms): 26 to 455 s each on 8 vCPUs (AMD EPYC, Intel Xeon).", "HSE06 band edges of the host in our DFT code (8 atoms): 6 s on 16 vCPUs (AMD EPYC).", "HSE06 relaxation of the host's own cell in our DFT code (8 atoms): 13 s on 8 vCPUs (AMD EPYC).", "HSE06 band edges of the host in our DFT code (8 atoms): 11 s on 8 vCPUs (AMD EPYC).", "DD-RSH-CAM single point, with a search for lower states, in our DFT code, 2 runs (48 atoms): 43 to 70 s each on 8 vCPUs (AMD EPYC).", "DD-RSH-CAM relaxation, with a search for lower states, in our DFT code, 5 runs (48 atoms): 40 to 849 s each on 8 vCPUs (AMD EPYC, Intel Xeon).", "DD-RSH-CAM band edges of the host in our DFT code (8 atoms): 5 s on 16 vCPUs (AMD EPYC).", "DD-RSH-CAM relaxation of the host's own cell in our DFT code (8 atoms): 17 s on 8 vCPUs (AMD EPYC).", "DD-RSH-CAM band edges of the host in our DFT code (8 atoms): 25 s on 8 vCPUs (Intel Xeon).", "HSE06 single point of a reference in our DFT code, 2 runs (1 to 2 atoms): 11 to 17 s each on 8 vCPUs (AMD EPYC).", "r²SCAN single point, with a search for lower states, in our DFT code, 3 runs (48 atoms): 42 to 87 s each on 8 vCPUs (Intel Xeon).", "r²SCAN single point of a reference in our DFT code, 2 runs (1 to 2 atoms): 2 to 5 s each on 8 vCPUs (AMD EPYC).", "G₀W₀ of the host in our DFT code (8 atoms): 8 s on 16 vCPUs (AMD EPYC).", "G₀W₀ of a doped supercell in our DFT code (48 atoms): 74 s on 16 vCPUs (AMD EPYC)."]}